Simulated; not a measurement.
{"formula": "Nd3Sb5O12", "space_group": "I-43m", "property": "refractive index and optical absorption", "method": {"name": "r²SCAN by independent particles, moved to HSE06's gap, without excitons, local fields, phonons or spin–orbit coupling", "program": "our DFT code"}, "notes": ["If p, d or f levels of Sb form a band edge, spin–orbit coupling mixes them, which can brighten a weak or forbidden transition, though not one that parity forbids. The 4f electrons of Nd are held in the core, so every transition from or to them is missing, and the real crystal can absorb light below these onsets.", "The remaining notes are on the crystal's structure and ground state.", "Nd is calculated as trivalent, with its 4f electrons held in the core, so their moment and levels are left out. Its PAW file is pslibrary's, regenerated with an added f projector that was set by agreement with VASP.", "The gap in r²SCAN is usually too narrow, but the 4f levels that are left out, above all Pr's and Tb's, can really lie inside a wide gap, and make the real one narrower still.", "The ground state's values with spin–orbit coupling are our DFT code's without it, plus the changes that VASP finds in r²SCAN, since our DFT code can't add it with our PAW files that hold 4f electrons in the core."], "values": {"refractive_index_at_long_wavelengths": 2.1, "electronic_permittivity": 4.4, "refractive_index_at_589_nm": 2.17, "abbe_number": 21, "onset_of_direct_absorption_at_1_per_μm_eV": 4.28, "onset_above_band_gap_eV": 0.0, "onset_of_direct_absorption_at_10_per_μm_eV": 4.29, "direct_absorption_at_589_nm_per_μm": 0, "efficiency_of_an_ideal_solar_cell_0.5_μm_thick_by_direct_absorption_percent": 0.0}, "structure": {"cell": {"a": 11.048}, "sites": [["Nd", "12d", 0.25, 0.5, 0], ["Sb", "8c", 0.2465, 0.2465, 0.2465], ["Sb", "12e", 0.2803, 0, 0], ["O", "24g", 0.0977, 0.0977, 0.391], ["O", "24g", 0.1383, 0.1383, 0.6658]], "relaxed_in": "r²SCAN", "starting_structure": "a calculated one from the Materials Project"}, "ground_state": {"method": "r²SCAN", "program": "our DFT code", "energy_above_hull_meV_per_atom": 0, "magnetic_order_without_4f_moments": "none"}, "notes_on_the_results": {"notes": ["Every transition is moved up by 0.64 eV, which makes the least direct gap 4.28 eV, as in HSE06. That is also its band gap.", "The transition across r²SCAN's least direct gap, at N, is weak: its Kane energy 2|p|²/m is 0.44 eV, as a mean over polarisations. The first transition at that point whose mean Kane energy is 1 eV or more lies 0.24 eV higher. But absorption is strong just above that gap, so the transition across the least direct gap doesn't describe the edge.", "Up to 11 eV, the mean ε₂, smoothed, has 5 peaks, of which the lowest in energy and the most prominent are 4.1 at 4.5 eV, 5.0 at 5.4 eV, 4.8 at 6.5 eV and 5.2 at 7.6 eV.", "The onsets share the error of HSE06's gap. In our tests on crystals other than halides to which it gave 4 to 6 eV, HSE06 missed 14 measured band gaps by 0.4 eV on average, nearly always too narrow, and 28 edges of absorption by as much, either way."], "on_the_method": {"known_error": "We have no test with 4f electrons held in the core, and in our tests on 54 other crystals with direct gaps over 1.2 eV, it missed the refractive index measured below the gap by 3% on average."}}, "run_times": {"this_property": ["Our DFT code, HSE06 single point with band energies (40 atoms, 2×2×2 k-mesh, bands at 2 k-points): 3.0 min on 16 vCPUs (AMD EPYC).", "Our DFT code, r²SCAN single point with independent-particle optics (40 atoms, 3×3×3 k-mesh, 166 empty bands): 4.7 min on 16 vCPUs (AMD EPYC).", "Our DFT code, r²SCAN single point with independent-particle optics (40 atoms, 3×3×3 k-mesh, 1 k-point for the optics, 105 empty bands): 79 s on 4 vCPUs (AMD EPYC).", "Together these used 2.1 vCPU-hours."]}}